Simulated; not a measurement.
{"material": "amorphous Zn₀.₇La₀.₃O₀.₈₄N₀.₂₁ on 4H-SiC", "family": "amorphous insulators on GaN and silicon carbide", "design": {"channel": "4H-SiC", "host": "Zn", "guest": "La", "share": 0.3, "nitrogen": 0.2}, "what": "one periodic stack of amorphous Zn₀.₇La₀.₃O₀.₈₄N₀.₂₁ and 4H-SiC(0001), with two interfaces", "formula": "La17Zn40C120H24N15O55Si120", "method": "Quenched from the melt with the learned potential PET-MAD, and partly relaxed in r²SCAN with the channel's inner planes held. The barriers use this stack's line-up, HSE06 edges for the channel, and dielectric-dependent PBE0 edges for the vibrating glass. The channel is two mirrored halves, whose backs are capped with hydrogen and face each other across a gap.", "check_against_measurements": {"summary": "Barriers for holes were compared with 18 photoemission values from three groups, mostly of simple oxides on GaN. A change of insulator within one group's values was 0.63 eV off, against 1.03 eV for predicting no change, but among the metal oxides alone it was hardly better than predicting no change. Barriers for electrons failed the same check (1.6 eV off, no better than no change), and oxynitrides, the interface's own dipole and the other properties are unchecked.", "properties": {"barrier for holes": {"bar": "missed, with an error in a change of 0.63 eV, where 0.5 was allowed and predicting no change gives 1.03", "least_change_taken_as_resolved": "0.65 eV"}}, "failed": {"barrier for electrons": "an error in a change of 1.63 eV, against a bar of 0.50 and 1.60 for predicting no change"}}, "known_limit": "Against 12 measured cases on GaN and SiC, ten of this method's conduction edges were within about 0.8 eV, as often high as low. MgO's was about 3 eV too low, and that of an oxide of Al and Ti 1.5 eV too high. So a change in the barrier for electrons between insulators was no better than predicting none.", "caveats": ["By our own rule, a cell is partly crystallised if its cations' strongest Bragg peak is over half a perfect crystal's. Glassy ones have 0.15 to 0.4 of it, and some lie between.", "The hybrid's gaps of these glasses can miss those of real films by about 2 eV either way. Silica's is 9.9 eV against a measured 8.9 (Afanas'ev and Stesmans, 2000), and MgO's barriers on GaN are 2.3 eV for holes and 0.1 for electrons, against a measured 1.2 and 2.8 (Supardan and colleagues, 2019)."], "quench_ps": 14.4, "partly_crystallised": false, "strongest_bragg_peak_of_the_cations": 0.279, "barriers_ev": {"electrons": -1.542, "holes": 1.431}, "r2scan_gap_at_one_k_point_ev": 1.046, "largest_force_left_ev_angstrom": 0.39, "structure_from_learned_potential": {"lattice_angstrom": [[9.228, 5.328, 0.0], [-9.228, 5.328, 0.0], [0.0, 0.0, 48.084]], "sites_fractional": [["Si", 0.9996, 0.5026, 0.5699], ["Si", 0.1732, 0.8356, 0.5723], ["Si", 0.0025, 0.0018, 0.571], ["Si", 0.1642, 0.333, 0.5683], ["Si", 0.3335, 0.6635, 0.5701], ["Si", 0.3346, 0.1672, 0.5699], ["Si", 0.4963, 0.4975, 0.5702], ["Si", 0.6691, 0.8329, 0.5715], ["Si", 0.5015, 0.9979, 0.5685], ["Si", 0.6644, 0.3346, 0.5694], ["Si", 0.8341, 0.667, 0.5701], ["Si", 0.8337, 0.1703, 0.5717], ["C", 0.1697, 0.6691, 0.5573], ["C", 0.335, 0.0006, 0.557], ["C", 0.1669, 0.1661, 0.557], ["C", 0.3322, 0.4988, 0.5564], ["C", 0.5012, 0.8305, 0.5571], ["C", 0.4984, 0.3335, 0.5566], ["C", 0.6663, 0.6654, 0.5575], ["C", 0.8353, 0.0018, 0.5582], ["C", 0.667, 0.1676, 0.557], ["C", 0.8318, 0.501, 0.5565], ["C", 0.0031, 0.8346, 0.5584], ["C", 0.9986, 0.3341, 0.5566], ["Si", 0.1674, 0.6675, 0.518], ["Si", 0.3332, 0.9998, 0.5177], ["Si", 0.1663, 0.1661, 0.5176], ["Si", 0.3331, 0.5001, 0.5174], ["Si", 0.5002, 0.8325, 0.5177], ["Si", 0.4997, 0.3334, 0.5175], ["Si", 0.6666, 0.6665, 0.518], ["Si", 0.8337, 0.0004, 0.5183], ["Si", 0.6671, 0.167, 0.5177], ["Si", 0.833, 0.5003, 0.5175], ["Si", 0.0007, 0.8335, 0.5183], ["Si", 0.9993, 0.3332, 0.5176], ["C", 0.1667, 0.5, 0.5046], ["C", 0.3333, 0.8333, 0.5046], ["C", 0.1667, 1.0, 0.5046], ["C", 0.3333, 0.3333, 0.5046], ["C", 0.5, 0.6667, 0.5046], ["C", 0.5, 0.1667, 0.5046], ["C", 0.6667, 0.5, 0.5046], ["C", 0.8333, 0.8333, 0.5046], ["C", 0.6667, 1.0, 0.5046], ["C", 0.8333, 0.3333, 0.5046], ["C", 0.0, 0.6667, 0.5046], ["C", 0.0, 0.1667, 0.5046], ["Si", 0.1667, 0.5, 0.4652], ["Si", 0.3333, 0.8333, 0.4652], ["Si", 0.1667, 1.0, 0.4652], ["Si", 0.3333, 0.3333, 0.4652], ["Si", 0.5, 0.6667, 0.4652], ["Si", 0.5, 0.1667, 0.4652], ["Si", 0.6667, 0.5, 0.4652], ["Si", 0.8333, 0.8333, 0.4652], ["Si", 0.6667, 1.0, 0.4652], ["Si", 0.8333, 0.3333, 0.4652], ["Si", 0.0, 0.6667, 0.4652], ["Si", 0.0, 0.1667, 0.4652], ["C", 0.1667, 0.6667, 0.4521], ["C", 0.3333, 0.0, 0.4521], ["C", 0.1667, 0.1667, 0.4521], ["C", 0.3333, 0.5, 0.4521], ["C", 0.5, 0.8333, 0.4521], ["C", 0.5, 0.3333, 0.4521], ["C", 0.6667, 0.6667, 0.4521], ["C", 0.8333, 0.0, 0.4521], ["C", 0.6667, 0.1667, 0.4521], ["C", 0.8333, 0.5, 0.4521], ["C", 0.0, 0.8333, 0.4521], ["C", 0.0, 0.3333, 0.4521], ["Si", 0.1667, 0.6667, 0.4128], ["Si", 0.3333, 0.0, 0.4128], ["Si", 0.1667, 0.1667, 0.4128], ["Si", 0.3333, 0.5, 0.4128], ["Si", 0.5, 0.8333, 0.4128], ["Si", 0.5, 0.3333, 0.4128], ["Si", 0.6667, 0.6667, 0.4128], ["Si", 0.8333, 0.0, 0.4128], ["Si", 0.6667, 0.1667, 0.4128], ["Si", 0.8333, 0.5, 0.4128], ["Si", 0.0, 0.8333, 0.4128], ["Si", 0.0, 0.3333, 0.4128], ["C", 1.0, 0.5, 0.3999], ["C", 0.1667, 0.8333, 0.3999], ["C", 0.0, 0.0, 0.3999], ["C", 0.1667, 0.3333, 0.3999], ["C", 0.3333, 0.6667, 0.3999], ["C", 0.3333, 0.1667, 0.3999], ["C", 0.5, 0.5, 0.3999], ["C", 0.6667, 0.8333, 0.3999], ["C", 0.5, 1.0, 0.3999], ["C", 0.6667, 0.3333, 0.3999], ["C", 0.8333, 0.6667, 0.3999], ["C", 0.8333, 0.1667, 0.3999], ["Si", 1.0, 0.5, 0.3605], ["Si", 0.1667, 0.8333, 0.3605], ["Si", 0.0, 0.0, 0.3605], ["Si", 0.1667, 0.3333, 0.3605], ["Si", 0.3333, 0.6667, 0.3605], ["Si", 0.3333, 0.1667, 0.3605], ["Si", 0.5, 0.5, 0.3605], ["Si", 0.6667, 0.8333, 0.3605], ["Si", 0.5, 1.0, 0.3605], ["Si", 0.6667, 0.3333, 0.3605], ["Si", 0.8333, 0.6667, 0.3605], ["Si", 0.8333, 0.1667, 0.3605], ["C", 0.1667, 0.6667, 0.3474], ["C", 0.3333, 0.0, 0.3474], ["C", 0.1667, 0.1667, 0.3474], ["C", 0.3333, 0.5, 0.3474], ["C", 0.5, 0.8333, 0.3474], ["C", 0.5, 0.3333, 0.3474], ["C", 0.6667, 0.6667, 0.3474], ["C", 0.8333, 0.0, 0.3474], ["C", 0.6667, 0.1667, 0.3474], ["C", 0.8333, 0.5, 0.3474], ["C", 0.0, 0.8333, 0.3474], ["C", 0.0, 0.3333, 0.3474], ["H", 0.1667, 0.6667, 0.3251], ["H", 0.3333, 0.0, 0.3251], ["H", 0.1667, 0.1667, 0.3251], ["H", 0.3333, 0.5, 0.3251], ["H", 0.5, 0.8333, 0.3251], ["H", 0.5, 0.3333, 0.3251], ["H", 0.6667, 0.6667, 0.3251], ["H", 0.8333, 0.0, 0.3251], ["H", 0.6667, 0.1667, 0.3251], ["H", 0.8333, 0.5, 0.3251], ["H", 0.0, 0.8333, 0.3251], ["H", 0.0, 0.3333, 0.3251], ["Si", 0.0044, 0.5044, 0.9993], ["Si", 0.171, 0.8384, 0.0011], ["Si", 0.0043, 0.0029, 0.0014], ["Si", 0.1682, 0.3367, 0.9999], ["Si", 0.3369, 0.6708, 0.9992], ["Si", 0.3359, 0.1705, 0.9995], ["Si", 0.5017, 0.5053, 0.9991], ["Si", 0.6767, 0.8415, 0.999], ["Si", 0.5065, 0.0063, 0.9989], ["Si", 0.675, 0.3362, 0.9982], ["Si", 0.841, 0.6724, 0.9992], ["Si", 0.8394, 0.1706, 0.0007], ["C", 0.1712, 0.6701, 0.0129], ["C", 0.3386, 0.0055, 0.013], ["C", 0.1708, 0.1713, 0.0132], ["C", 0.3358, 0.5037, 0.0123], ["C", 0.5048, 0.8369, 0.012], ["C", 0.5051, 0.3381, 0.0115], ["C", 0.6703, 0.6701, 0.0122], ["C", 0.8386, 0.0042, 0.0138], ["C", 0.6717, 0.1705, 0.0129], ["C", 0.8377, 0.5036, 0.0126], ["C", 0.0039, 0.8364, 0.0138], ["C", 0.0041, 0.3381, 0.0132], ["Si", 0.1674, 0.667, 0.0522], ["Si", 0.3346, 0.0012, 0.0522], ["Si", 0.1675, 0.1675, 0.0524], ["Si", 0.334, 0.5008, 0.0521], ["Si", 0.5008, 0.834, 0.0517], ["Si", 0.5013, 0.3344, 0.0516], ["Si", 0.6671, 0.667, 0.0518], ["Si", 0.8337, 0.0004, 0.0526], ["Si", 0.6673, 0.1674, 0.0521], ["Si", 0.8338, 0.5003, 0.0518], ["Si", 0.0002, 0.8333, 0.0526], ["Si", 0.0005, 0.3342, 0.0523], ["C", 0.1667, 0.5, 0.0653], ["C", 0.3333, 0.8333, 0.0653], ["C", 0.1667, 1.0, 0.0653], ["C", 0.3333, 0.3333, 0.0653], ["C", 0.5, 0.6667, 0.0653], ["C", 0.5, 0.1667, 0.0653], ["C", 0.6667, 0.5, 0.0653], ["C", 0.8333, 0.8333, 0.0653], ["C", 0.6667, 1.0, 0.0653], ["C", 0.8333, 0.3333, 0.0653], ["C", 0.0, 0.6667, 0.0653], ["C", 0.0, 0.1667, 0.0653], ["Si", 0.1667, 0.5, 0.1047], ["Si", 0.3333, 0.8333, 0.1047], ["Si", 0.1667, 1.0, 0.1047], ["Si", 0.3333, 0.3333, 0.1047], ["Si", 0.5, 0.6667, 0.1047], ["Si", 0.5, 0.1667, 0.1047], ["Si", 0.6667, 0.5, 0.1047], ["Si", 0.8333, 0.8333, 0.1047], ["Si", 0.6667, 1.0, 0.1047], ["Si", 0.8333, 0.3333, 0.1047], ["Si", 0.0, 0.6667, 0.1047], ["Si", 0.0, 0.1667, 0.1047], ["C", 0.1667, 0.6667, 0.1178], ["C", 0.3333, 0.0, 0.1178], ["C", 0.1667, 0.1667, 0.1178], ["C", 0.3333, 0.5, 0.1178], ["C", 0.5, 0.8333, 0.1178], ["C", 0.5, 0.3333, 0.1178], ["C", 0.6667, 0.6667, 0.1178], ["C", 0.8333, 0.0, 0.1178], ["C", 0.6667, 0.1667, 0.1178], ["C", 0.8333, 0.5, 0.1178], ["C", 0.0, 0.8333, 0.1178], ["C", 0.0, 0.3333, 0.1178], ["Si", 0.1667, 0.6667, 0.1571], ["Si", 0.3333, 0.0, 0.1571], ["Si", 0.1667, 0.1667, 0.1571], ["Si", 0.3333, 0.5, 0.1571], ["Si", 0.5, 0.8333, 0.1571], ["Si", 0.5, 0.3333, 0.1571], ["Si", 0.6667, 0.6667, 0.1571], ["Si", 0.8333, 0.0, 0.1571], ["Si", 0.6667, 0.1667, 0.1571], ["Si", 0.8333, 0.5, 0.1571], ["Si", 0.0, 0.8333, 0.1571], ["Si", 0.0, 0.3333, 0.1571], ["C", 1.0, 0.5, 0.1701], ["C", 0.1667, 0.8333, 0.1701], ["C", 0.0, 0.0, 0.1701], ["C", 0.1667, 0.3333, 0.1701], ["C", 0.3333, 0.6667, 0.1701], ["C", 0.3333, 0.1667, 0.1701], ["C", 0.5, 0.5, 0.1701], ["C", 0.6667, 0.8333, 0.1701], ["C", 0.5, 1.0, 0.1701], ["C", 0.6667, 0.3333, 0.1701], ["C", 0.8333, 0.6667, 0.1701], ["C", 0.8333, 0.1667, 0.1701], ["Si", 1.0, 0.5, 0.2095], ["Si", 0.1667, 0.8333, 0.2095], ["Si", 0.0, 0.0, 0.2095], ["Si", 0.1667, 0.3333, 0.2095], ["Si", 0.3333, 0.6667, 0.2095], ["Si", 0.3333, 0.1667, 0.2095], ["Si", 0.5, 0.5, 0.2095], ["Si", 0.6667, 0.8333, 0.2095], ["Si", 0.5, 1.0, 0.2095], ["Si", 0.6667, 0.3333, 0.2095], ["Si", 0.8333, 0.6667, 0.2095], ["Si", 0.8333, 0.1667, 0.2095], ["C", 0.1667, 0.6667, 0.2226], ["C", 0.3333, 0.0, 0.2226], ["C", 0.1667, 0.1667, 0.2226], ["C", 0.3333, 0.5, 0.2226], ["C", 0.5, 0.8333, 0.2226], ["C", 0.5, 0.3333, 0.2226], ["C", 0.6667, 0.6667, 0.2226], ["C", 0.8333, 0.0, 0.2226], ["C", 0.6667, 0.1667, 0.2226], ["C", 0.8333, 0.5, 0.2226], ["C", 0.0, 0.8333, 0.2226], ["C", 0.0, 0.3333, 0.2226], ["H", 0.1667, 0.6667, 0.2448], ["H", 0.3333, 0.0, 0.2448], ["H", 0.1667, 0.1667, 0.2448], ["H", 0.3333, 0.5, 0.2448], ["H", 0.5, 0.8333, 0.2448], ["H", 0.5, 0.3333, 0.2448], ["H", 0.6667, 0.6667, 0.2448], ["H", 0.8333, 0.0, 0.2448], ["H", 0.6667, 0.1667, 0.2448], ["H", 0.8333, 0.5, 0.2448], ["H", 0.0, 0.8333, 0.2448], ["H", 0.0, 0.3333, 0.2448], ["O", 0.8554, 0.0595, 0.663], ["O", 0.372, 0.4196, 0.8792], ["O", 0.3295, 0.1728, 0.965], ["Zn", 0.016, 0.8347, 0.6253], ["O", 0.5383, 0.8243, 0.8465], ["O", 0.2053, 0.159, 0.8514], ["Zn", 0.2989, 0.0355, 0.7796], ["Zn", 0.3737, 0.3458, 0.8387], ["O", 0.3351, 0.6536, 0.605], ["La", 0.5551, 0.8246, 0.7447], ["La", 0.7019, 0.3684, 0.7965], ["O", 0.6466, 0.2863, 0.7134], ["La", 0.3217, 0.7478, 0.8776], ["O", 0.3199, 0.5988, 0.7404], ["Zn", 0.8856, 0.9304, 0.7245], ["N", 0.9976, 0.509, 0.6046], ["Zn", 0.6768, 0.0116, 0.9456], ["O", 0.4949, 0.7057, 0.9077], ["Zn", 0.0931, 0.7363, 0.8195], ["O", 0.0088, 0.0015, 0.9675], ["La", 0.6529, 0.0499, 0.6844], ["N", 0.8495, 0.8982, 0.7643], ["O", 0.423, 0.004, 0.8637], ["La", 0.2502, 0.0573, 0.8913], ["N", 0.6241, 0.5858, 0.6625], ["O", 0.5031, 0.9918, 0.6029], ["N", 0.0288, 0.3507, 0.8549], ["Zn", 0.3458, 0.8551, 0.9488], ["N", 0.6828, 0.3375, 0.9619], ["Zn", 0.5625, 0.0175, 0.8373], ["O", 0.1727, 0.8375, 0.9673], ["Zn", 0.1505, 0.2872, 0.8733], ["Zn", 0.5011, 0.18, 0.9479], ["O", 0.3323, 0.1651, 0.604], ["O", 0.1352, 0.5373, 0.9068], ["Zn", 0.8293, 0.4876, 0.6224], ["Zn", 0.1541, 0.1587, 0.9489], ["Zn", 0.6044, 0.7373, 0.6756], ["O", 0.499, 0.5139, 0.9636], ["O", 0.834, 0.668, 0.6052], ["Zn", 0.8265, 0.0045, 0.6244], ["Zn", 0.9946, 0.4904, 0.8745], ["O", 0.0824, 0.7144, 0.8611], ["La", 0.7192, 0.8695, 0.8844], ["La", 0.2435, 0.4959, 0.6947], ["O", 0.485, 0.494, 0.6043], ["O", 0.5115, 0.1237, 0.6525], ["N", 0.7268, 0.08, 0.9053], ["La", 0.1936, 0.8738, 0.701], ["O", 0.5361, 0.7173, 0.7872], ["Zn", 0.1972, 0.1928, 0.73], ["N", 0.8326, 0.176, 0.6078], ["La", 0.8976, 0.1394, 0.7772], ["O", 0.8812, 0.0104, 0.826], ["Zn", 0.8733, 0.1793, 0.841], ["Zn", 0.5454, 0.3482, 0.7412], ["O", 0.4883, 0.2151, 0.9066], ["La", 0.3712, 0.4536, 0.7711], ["Zn", 0.5332, 0.1002, 0.7413], ["Zn", 0.5702, 0.0976, 0.8936], ["Zn", 0.1475, 0.4743, 0.8258], ["O", 0.0723, 0.0395, 0.7063], ["La", 0.6055, 0.4487, 0.8805], ["O", 0.1435, 0.938, 0.8047], ["La", 0.7395, 0.7317, 0.8061], ["O", 0.1375, 0.24, 0.7636], ["Zn", 0.9186, 0.7207, 0.8753], ["O", 0.915, 0.6549, 0.795], ["La", 0.868, 0.3238, 0.9321], ["Zn", 0.0496, 0.1679, 0.6754], ["Zn", 0.9996, 0.8493, 0.7702], ["Zn", 0.4088, 0.7119, 0.8154], ["Zn", 0.8557, 0.8457, 0.9465], ["N", 0.8504, 0.6779, 0.9634], ["O", 0.0113, 0.0065, 0.6065], ["O", 0.105, 0.6331, 0.7073], ["Zn", 0.0678, 0.0336, 0.8258], ["O", 0.0084, 0.5058, 0.9652], ["Zn", 0.3189, 0.4646, 0.628], ["N", 0.4801, 0.1862, 0.7704], ["N", 0.6718, 0.8297, 0.6072], ["Zn", 0.3538, 0.0138, 0.6246], ["O", 0.1378, 0.516, 0.6532], ["La", 0.2888, 0.4614, 0.9254], ["N", 0.1867, 0.8429, 0.6088], ["O", 0.7219, 0.0889, 0.7412], ["Zn", 0.5022, 0.8234, 0.6238], ["N", 0.5117, 0.0143, 0.9633], ["O", 0.4903, 0.8193, 0.6637], ["O", 0.0128, 0.7978, 0.6649], ["O", 0.3884, 0.349, 0.719], ["O", 0.1669, 0.3344, 0.9657], ["O", 0.9906, 0.328, 0.702], ["O", 0.5692, 0.3778, 0.8357], ["O", 0.3198, 0.458, 0.8171], ["Zn", 0.8229, 0.6503, 0.6687], ["Zn", 0.5287, 0.7126, 0.9476], ["La", 0.1034, 0.6095, 0.7593], ["O", 0.2692, 0.8621, 0.9123], ["Zn", 0.8336, 0.3025, 0.7277], ["N", 0.2109, 0.6536, 0.8065], ["O", 0.4415, 0.9393, 0.7162], ["O", 0.6128, 0.4989, 0.7708], ["O", 0.6968, 0.855, 0.7071], ["O", 0.8458, 0.5047, 0.8959], ["Zn", 0.9735, 0.484, 0.6793], ["La", 0.0311, 0.6896, 0.9324], ["La", 0.5141, 0.335, 0.6736], ["O", 0.6572, 0.3361, 0.6035], ["Zn", 0.1646, 0.6615, 0.624], ["O", 0.3381, 0.67, 0.9641], ["O", 0.1608, 0.3285, 0.6027], ["O", 0.9335, 0.8499, 0.9064], ["N", 0.2509, 0.3026, 0.6593], ["N", 0.6963, 0.858, 0.9634], ["Zn", 0.0019, 0.349, 0.6226], ["O", 0.7186, 0.159, 0.8168], ["O", 0.1562, 0.205, 0.9105], ["Zn", 0.1856, 0.1787, 0.6256], ["O", 0.745, 0.6887, 0.8576], ["Zn", 0.652, 0.6538, 0.6234], ["Zn", 0.6768, 0.5076, 0.9548], ["Zn", 0.6603, 0.1735, 0.6219], ["O", 0.8969, 0.3772, 0.7653], ["O", 0.8465, 0.1743, 0.9667], ["O", 0.1604, 0.86, 0.7498], ["O", 0.7984, 0.4514, 0.6622]]}, "structure_after_r2scan": {"lattice_angstrom": [[9.228, 5.328, 0.0], [-9.228, 5.328, 0.0], [0.0, 0.0, 48.084]], "sites_fractional": [["Si", 0.9988, 0.5004, 0.5703], ["Si", 0.171, 0.8344, 0.5724], ["Si", 0.0005, 0.0003, 0.5706], ["Si", 0.1645, 0.3308, 0.5688], ["Si", 0.3326, 0.665, 0.5688], ["Si", 0.334, 0.1666, 0.57], ["Si", 0.4942, 0.4958, 0.5698], ["Si", 0.667, 0.8304, 0.571], ["Si", 0.5005, 0.9983, 0.5681], ["Si", 0.6631, 0.3332, 0.5692], ["Si", 0.8316, 0.6651, 0.57], ["Si", 0.8331, 0.1682, 0.5716], ["C", 0.1671, 0.6678, 0.5573], ["C", 0.3333, 0.9996, 0.5571], ["C", 0.1663, 0.165, 0.557], ["C", 0.3306, 0.498, 0.5564], ["C", 0.5004, 0.8311, 0.5566], ["C", 0.4975, 0.3325, 0.5565], ["C", 0.6644, 0.6633, 0.5573], ["C", 0.8335, 0.0002, 0.5579], ["C", 0.6669, 0.167, 0.5569], ["C", 0.8317, 0.4997, 0.5567], ["C", 0.0013, 0.833, 0.5584], ["C", 0.999, 0.3327, 0.557], ["Si", 0.1667, 0.6673, 0.5179], ["Si", 0.3327, 0.9995, 0.5177], ["Si", 0.1663, 0.1661, 0.5176], ["Si", 0.3327, 0.4996, 0.5173], ["Si", 0.5002, 0.8327, 0.5174], ["Si", 0.4995, 0.3332, 0.5174], ["Si", 0.6663, 0.6659, 0.5178], ["Si", 0.8334, 0.0003, 0.5182], ["Si", 0.6672, 0.167, 0.5176], ["Si", 0.8329, 0.5, 0.5176], ["Si", 0.0005, 0.8332, 0.5182], ["Si", 0.9994, 0.3329, 0.5178], ["C", 0.1667, 0.5, 0.5046], ["C", 0.3333, 0.8333, 0.5046], ["C", 0.1667, 1.0, 0.5046], ["C", 0.3333, 0.3333, 0.5046], ["C", 0.5, 0.6667, 0.5046], ["C", 0.5, 0.1667, 0.5046], ["C", 0.6667, 0.5, 0.5046], ["C", 0.8333, 0.8333, 0.5046], ["C", 0.6667, 1.0, 0.5046], ["C", 0.8333, 0.3333, 0.5046], ["C", 0.0, 0.6667, 0.5046], ["C", 0.0, 0.1667, 0.5046], ["Si", 0.1667, 0.5, 0.4652], ["Si", 0.3333, 0.8333, 0.4652], ["Si", 0.1667, 1.0, 0.4652], ["Si", 0.3333, 0.3333, 0.4652], ["Si", 0.5, 0.6667, 0.4652], ["Si", 0.5, 0.1667, 0.4652], ["Si", 0.6667, 0.5, 0.4652], ["Si", 0.8333, 0.8333, 0.4652], ["Si", 0.6667, 1.0, 0.4652], ["Si", 0.8333, 0.3333, 0.4652], ["Si", 0.0, 0.6667, 0.4652], ["Si", 0.0, 0.1667, 0.4652], ["C", 0.1667, 0.6667, 0.4521], ["C", 0.3333, 0.0, 0.4521], ["C", 0.1667, 0.1667, 0.4521], ["C", 0.3333, 0.5, 0.4521], ["C", 0.5, 0.8333, 0.4521], ["C", 0.5, 0.3333, 0.4521], ["C", 0.6667, 0.6667, 0.4521], ["C", 0.8333, 0.0, 0.4521], ["C", 0.6667, 0.1667, 0.4521], ["C", 0.8333, 0.5, 0.4521], ["C", 0.0, 0.8333, 0.4521], ["C", 0.0, 0.3333, 0.4521], ["Si", 0.1667, 0.6667, 0.4128], ["Si", 0.3333, 0.0, 0.4128], ["Si", 0.1667, 0.1667, 0.4128], ["Si", 0.3333, 0.5, 0.4128], ["Si", 0.5, 0.8333, 0.4128], ["Si", 0.5, 0.3333, 0.4128], ["Si", 0.6667, 0.6667, 0.4128], ["Si", 0.8333, 0.0, 0.4128], ["Si", 0.6667, 0.1667, 0.4128], ["Si", 0.8333, 0.5, 0.4128], ["Si", 0.0, 0.8333, 0.4128], ["Si", 0.0, 0.3333, 0.4128], ["C", 1.0, 0.5, 0.3999], ["C", 0.1667, 0.8333, 0.3999], ["C", 0.0, 0.0, 0.3999], ["C", 0.1667, 0.3333, 0.3999], ["C", 0.3333, 0.6667, 0.3999], ["C", 0.3333, 0.1667, 0.3999], ["C", 0.5, 0.5, 0.3999], ["C", 0.6667, 0.8333, 0.3999], ["C", 0.5, 1.0, 0.3999], ["C", 0.6667, 0.3333, 0.3999], ["C", 0.8333, 0.6667, 0.3999], ["C", 0.8333, 0.1667, 0.3999], ["Si", 1.0, 0.5, 0.3605], ["Si", 0.1667, 0.8333, 0.3605], ["Si", 0.0, 0.0, 0.3605], ["Si", 0.1667, 0.3333, 0.3605], ["Si", 0.3333, 0.6667, 0.3605], ["Si", 0.3333, 0.1667, 0.3605], ["Si", 0.5, 0.5, 0.3605], ["Si", 0.6667, 0.8333, 0.3605], ["Si", 0.5, 1.0, 0.3605], ["Si", 0.6667, 0.3333, 0.3605], ["Si", 0.8333, 0.6667, 0.3605], ["Si", 0.8333, 0.1667, 0.3605], ["C", 0.1667, 0.6667, 0.3474], ["C", 0.3333, 0.0, 0.3474], ["C", 0.1667, 0.1667, 0.3474], ["C", 0.3333, 0.5, 0.3474], ["C", 0.5, 0.8333, 0.3474], ["C", 0.5, 0.3333, 0.3474], ["C", 0.6667, 0.6667, 0.3474], ["C", 0.8333, 0.0, 0.3474], ["C", 0.6667, 0.1667, 0.3474], ["C", 0.8333, 0.5, 0.3474], ["C", 0.0, 0.8333, 0.3474], ["C", 0.0, 0.3333, 0.3474], ["H", 0.1667, 0.6667, 0.3251], ["H", 0.3333, 0.0, 0.3251], ["H", 0.1667, 0.1667, 0.3251], ["H", 0.3333, 0.5, 0.3251], ["H", 0.5, 0.8333, 0.3251], ["H", 0.5, 0.3333, 0.3251], ["H", 0.6667, 0.6667, 0.3251], ["H", 0.8333, 0.0, 0.3251], ["H", 0.6667, 0.1667, 0.3251], ["H", 0.8333, 0.5, 0.3251], ["H", 0.0, 0.8333, 0.3251], ["H", 0.0, 0.3333, 0.3251], ["Si", 0.9998, 0.5006, 0.9994], ["Si", 0.1661, 0.8348, 0.0013], ["Si", 0.0001, 0.9995, 0.0016], ["Si", 0.1642, 0.3338, 0.0008], ["Si", 0.3321, 0.6673, 0.9995], ["Si", 0.3313, 0.1674, 0.0], ["Si", 0.4969, 0.5016, 0.9993], ["Si", 0.6719, 0.8382, 0.9989], ["Si", 0.5016, 0.0026, 0.9988], ["Si", 0.6696, 0.3326, 0.9985], ["Si", 0.8361, 0.6693, 0.9996], ["Si", 0.8352, 0.1672, 0.0005], ["C", 0.1669, 0.6669, 0.0129], ["C", 0.3346, 0.0022, 0.0129], ["C", 0.1666, 0.1681, 0.0135], ["C", 0.3323, 0.5012, 0.0126], ["C", 0.501, 0.8342, 0.0118], ["C", 0.5009, 0.3352, 0.0117], ["C", 0.6662, 0.6676, 0.0122], ["C", 0.8347, 0.0015, 0.0136], ["C", 0.6678, 0.1671, 0.0128], ["C", 0.8337, 0.5006, 0.0126], ["C", 0.0001, 0.8338, 0.014], ["C", 0.9996, 0.3349, 0.0132], ["Si", 0.1667, 0.6663, 0.0522], ["Si", 0.3339, 0.0006, 0.0522], ["Si", 0.1666, 0.1668, 0.0525], ["Si", 0.3334, 0.5005, 0.0522], ["Si", 0.5002, 0.8335, 0.0517], ["Si", 0.5006, 0.3339, 0.0517], ["Si", 0.6664, 0.6667, 0.0518], ["Si", 0.8331, 1.0, 0.0525], ["Si", 0.6667, 0.1669, 0.052], ["Si", 0.8332, 0.4998, 0.0519], ["Si", 0.9996, 0.8328, 0.0527], ["Si", 0.9996, 0.3336, 0.0524], ["C", 0.1667, 0.5, 0.0653], ["C", 0.3333, 0.8333, 0.0653], ["C", 0.1667, 1.0, 0.0653], ["C", 0.3333, 0.3333, 0.0653], ["C", 0.5, 0.6667, 0.0653], ["C", 0.5, 0.1667, 0.0653], ["C", 0.6667, 0.5, 0.0653], ["C", 0.8333, 0.8333, 0.0653], ["C", 0.6667, 1.0, 0.0653], ["C", 0.8333, 0.3333, 0.0653], ["C", 0.0, 0.6667, 0.0653], ["C", 0.0, 0.1667, 0.0653], ["Si", 0.1667, 0.5, 0.1047], ["Si", 0.3333, 0.8333, 0.1047], ["Si", 0.1667, 1.0, 0.1047], ["Si", 0.3333, 0.3333, 0.1047], ["Si", 0.5, 0.6667, 0.1047], ["Si", 0.5, 0.1667, 0.1047], ["Si", 0.6667, 0.5, 0.1047], ["Si", 0.8333, 0.8333, 0.1047], ["Si", 0.6667, 1.0, 0.1047], ["Si", 0.8333, 0.3333, 0.1047], ["Si", 0.0, 0.6667, 0.1047], ["Si", 0.0, 0.1667, 0.1047], ["C", 0.1667, 0.6667, 0.1178], ["C", 0.3333, 0.0, 0.1178], ["C", 0.1667, 0.1667, 0.1178], ["C", 0.3333, 0.5, 0.1178], ["C", 0.5, 0.8333, 0.1178], ["C", 0.5, 0.3333, 0.1178], ["C", 0.6667, 0.6667, 0.1178], ["C", 0.8333, 0.0, 0.1178], ["C", 0.6667, 0.1667, 0.1178], ["C", 0.8333, 0.5, 0.1178], ["C", 0.0, 0.8333, 0.1178], ["C", 0.0, 0.3333, 0.1178], ["Si", 0.1667, 0.6667, 0.1571], ["Si", 0.3333, 0.0, 0.1571], ["Si", 0.1667, 0.1667, 0.1571], ["Si", 0.3333, 0.5, 0.1571], ["Si", 0.5, 0.8333, 0.1571], ["Si", 0.5, 0.3333, 0.1571], ["Si", 0.6667, 0.6667, 0.1571], ["Si", 0.8333, 0.0, 0.1571], ["Si", 0.6667, 0.1667, 0.1571], ["Si", 0.8333, 0.5, 0.1571], ["Si", 0.0, 0.8333, 0.1571], ["Si", 0.0, 0.3333, 0.1571], ["C", 1.0, 0.5, 0.1701], ["C", 0.1667, 0.8333, 0.1701], ["C", 0.0, 0.0, 0.1701], ["C", 0.1667, 0.3333, 0.1701], ["C", 0.3333, 0.6667, 0.1701], ["C", 0.3333, 0.1667, 0.1701], ["C", 0.5, 0.5, 0.1701], ["C", 0.6667, 0.8333, 0.1701], ["C", 0.5, 1.0, 0.1701], ["C", 0.6667, 0.3333, 0.1701], ["C", 0.8333, 0.6667, 0.1701], ["C", 0.8333, 0.1667, 0.1701], ["Si", 1.0, 0.5, 0.2095], ["Si", 0.1667, 0.8333, 0.2095], ["Si", 0.0, 0.0, 0.2095], ["Si", 0.1667, 0.3333, 0.2095], ["Si", 0.3333, 0.6667, 0.2095], ["Si", 0.3333, 0.1667, 0.2095], ["Si", 0.5, 0.5, 0.2095], ["Si", 0.6667, 0.8333, 0.2095], ["Si", 0.5, 1.0, 0.2095], ["Si", 0.6667, 0.3333, 0.2095], ["Si", 0.8333, 0.6667, 0.2095], ["Si", 0.8333, 0.1667, 0.2095], ["C", 0.1667, 0.6667, 0.2226], ["C", 0.3333, 0.0, 0.2226], ["C", 0.1667, 0.1667, 0.2226], ["C", 0.3333, 0.5, 0.2226], ["C", 0.5, 0.8333, 0.2226], ["C", 0.5, 0.3333, 0.2226], ["C", 0.6667, 0.6667, 0.2226], ["C", 0.8333, 0.0, 0.2226], ["C", 0.6667, 0.1667, 0.2226], ["C", 0.8333, 0.5, 0.2226], ["C", 0.0, 0.8333, 0.2226], ["C", 0.0, 0.3333, 0.2226], ["H", 0.1667, 0.6667, 0.2448], ["H", 0.3333, 0.0, 0.2448], ["H", 0.1667, 0.1667, 0.2448], ["H", 0.3333, 0.5, 0.2448], ["H", 0.5, 0.8333, 0.2448], ["H", 0.5, 0.3333, 0.2448], ["H", 0.6667, 0.6667, 0.2448], ["H", 0.8333, 0.0, 0.2448], ["H", 0.6667, 0.1667, 0.2448], ["H", 0.8333, 0.5, 0.2448], ["H", 0.0, 0.8333, 0.2448], ["H", 0.0, 0.3333, 0.2448], ["O", 0.8283, 0.0133, 0.6639], ["O", 0.3432, 0.4048, 0.8803], ["O", 0.3233, 0.1696, 0.9656], ["Zn", 0.0097, 0.8337, 0.6241], ["O", 0.4946, 0.7953, 0.8437], ["O", 0.1695, 0.1422, 0.8516], ["Zn", 0.2483, 0.99, 0.7824], ["Zn", 0.3388, 0.3316, 0.8406], ["O", 0.3347, 0.6627, 0.6039], ["La", 0.4622, 0.777, 0.7397], ["La", 0.6456, 0.3317, 0.798], ["O", 0.588, 0.2689, 0.7157], ["La", 0.2998, 0.7325, 0.8785], ["O", 0.2418, 0.545, 0.7361], ["Zn", 0.8058, 0.8688, 0.7307], ["N", 0.9973, 0.5032, 0.6054], ["Zn", 0.6666, 0.0031, 0.945], ["O", 0.478, 0.6912, 0.9077], ["Zn", 0.0418, 0.6958, 0.8193], ["O", 0.0026, 0.9957, 0.9676], ["La", 0.6443, 0.0318, 0.6847], ["N", 0.8005, 0.8616, 0.7704], ["O", 0.3924, 0.9851, 0.864], ["La", 0.2213, 0.0431, 0.8915], ["N", 0.5913, 0.5637, 0.6615], ["O", 0.5026, 0.9947, 0.6025], ["N", 0.9983, 0.3344, 0.8571], ["Zn", 0.3355, 0.849, 0.9491], ["N", 0.6741, 0.3317, 0.962], ["Zn", 0.5218, 0.9885, 0.8368], ["O", 0.164, 0.8311, 0.9674], ["Zn", 0.1207, 0.2717, 0.8753], ["Zn", 0.4905, 0.1739, 0.948], ["O", 0.3333, 0.1652, 0.6042], ["O", 0.1113, 0.5249, 0.9075], ["Zn", 0.8275, 0.4876, 0.6217], ["Zn", 0.1483, 0.1566, 0.9502], ["Zn", 0.5575, 0.7091, 0.6735], ["O", 0.4918, 0.508, 0.9636], ["O", 0.8294, 0.665, 0.6051], ["Zn", 0.8216, 0.9974, 0.6238], ["Zn", 0.969, 0.479, 0.8754], ["O", 0.0528, 0.6876, 0.8606], ["La", 0.7051, 0.8582, 0.8826], ["La", 0.1672, 0.3767, 0.6948], ["O", 0.4773, 0.49, 0.604], ["O", 0.5207, 0.1234, 0.652], ["N", 0.7063, 0.068, 0.903], ["La", 0.1438, 0.8593, 0.7046], ["O", 0.4754, 0.6972, 0.783], ["Zn", 0.1149, 0.126, 0.7416], ["N", 0.8328, 0.1722, 0.6081], ["La", 0.8195, 0.0919, 0.7806], ["O", 0.8346, 0.9858, 0.8346], ["Zn", 0.8314, 0.1615, 0.8469], ["Zn", 0.4685, 0.3033, 0.7448], ["O", 0.4644, 0.2009, 0.9068], ["La", 0.2986, 0.4261, 0.7725], ["Zn", 0.4824, 0.0719, 0.7402], ["Zn", 0.5432, 0.0817, 0.8935], ["Zn", 0.1023, 0.4478, 0.8261], ["O", 0.0027, 0.9828, 0.7154], ["La", 0.575, 0.4349, 0.8821], ["O", 0.0905, 0.9022, 0.8083], ["La", 0.6628, 0.6777, 0.8061], ["O", 0.0677, 0.201, 0.7729], ["Zn", 0.8901, 0.6985, 0.8756], ["O", 0.8539, 0.6117, 0.7965], ["La", 0.8493, 0.3138, 0.9325], ["Zn", 0.0129, 0.0374, 0.6735], ["Zn", 0.9479, 0.8108, 0.775], ["Zn", 0.3558, 0.6842, 0.8142], ["Zn", 0.8486, 0.8418, 0.9463], ["N", 0.8434, 0.674, 0.9637], ["O", 0.0064, 0.0044, 0.6057], ["O", 0.0157, 0.6201, 0.7096], ["Zn", 0.0198, 0.0084, 0.8279], ["O", 0.9997, 0.4981, 0.9652], ["Zn", 0.3165, 0.4918, 0.6241], ["N", 0.431, 0.1391, 0.7725], ["N", 0.6674, 0.8235, 0.6066], ["Zn", 0.3537, 0.0138, 0.6243], ["O", 0.1536, 0.4878, 0.6524], ["La", 0.2691, 0.4565, 0.9268], ["N", 0.1829, 0.8406, 0.6095], ["O", 0.6664, 0.0526, 0.7392], ["Zn", 0.5063, 0.8327, 0.6223], ["N", 0.504, 0.0089, 0.9628], ["O", 0.4786, 0.8228, 0.6615], ["O", 0.9787, 0.8229, 0.6644], ["O", 0.2954, 0.2937, 0.7279], ["O", 0.1614, 0.3307, 0.9666], ["O", 0.9175, 0.3, 0.7025], ["O", 0.5328, 0.3597, 0.8374], ["O", 0.2954, 0.4561, 0.82], ["Zn", 0.7966, 0.6505, 0.6688], ["Zn", 0.5211, 0.7037, 0.9476], ["La", 0.0336, 0.5677, 0.7579], ["O", 0.2534, 0.8524, 0.9126], ["Zn", 0.7684, 0.2714, 0.7299], ["N", 0.1569, 0.6137, 0.803], ["O", 0.3868, 0.9178, 0.7139], ["O", 0.5372, 0.4566, 0.7741], ["O", 0.6351, 0.8041, 0.7089], ["O", 0.8202, 0.496, 0.8969], ["Zn", 0.9377, 0.4673, 0.6826], ["La", 0.0171, 0.6806, 0.9332], ["La", 0.4949, 0.3094, 0.6718], ["O", 0.6559, 0.3336, 0.6033], ["Zn", 0.1628, 0.6574, 0.6236], ["O", 0.331, 0.6642, 0.9642], ["O", 0.1646, 0.3256, 0.6037], ["O", 0.921, 0.8415, 0.9052], ["N", 0.2131, 0.2003, 0.6661], ["N", 0.6884, 0.8524, 0.9628], ["Zn", 0.0017, 0.3419, 0.6233], ["O", 0.6835, 0.1386, 0.8193], ["O", 0.1349, 0.1939, 0.9119], ["Zn", 0.184, 0.1732, 0.6264], ["O", 0.7156, 0.6678, 0.8576], ["Zn", 0.6442, 0.6475, 0.6232], ["Zn", 0.6702, 0.503, 0.9549], ["Zn", 0.6629, 0.1731, 0.6216], ["O", 0.8345, 0.3356, 0.7672], ["O", 0.8388, 0.1679, 0.9663], ["O", 0.1149, 0.8295, 0.7544], ["O", 0.7885, 0.4609, 0.6611]]}, "definitions": "The barrier for holes is the channel's valence edge less the insulator's, and that for electrons is the insulator's conduction edge less the channel's. By our own rule, the glass's valence edge passes over one filled level for every 20 anions, which in oxides usually puts it 0.2 to 0.7 eV under the highest, and with nitrogen can put it further. Its conduction edge passes over up to as many empty levels that are spread over fewer than ten atoms.", "run_times": ["r²SCAN and HSE06 on the channel's crystal (8 atoms): 8 s on 16 vCPUs (Intel Xeon).", "melt, quench and vibrations of the glass with PET-MAD, 6 runs (123 atoms): 1,294 to 2,253 s each on 4 vCPUs (Intel Xeon).", "r²SCAN relaxation of the glass in the DFT code, 6 runs (123 atoms): 204 to 698 s each on 16 vCPUs (AMD EPYC, Intel Xeon).", "levels of the glass in the DFT code, once with HSE06 and twice with dielectric-dependent PBE0, 6 runs (123 atoms): 551 to 966 s each on 16 vCPUs (AMD EPYC, Intel Xeon).", "melt and quench of the insulator on the channel with PET-MAD, 10 runs (295 atoms): 627 to 1,708 s each on 16 vCPUs (AMD EPYC, Intel Xeon).", "r²SCAN relaxation of the stack in the DFT code, 10 runs (391 atoms): 242 to 934 s each on 16 vCPUs (AMD EPYC, Intel Xeon)."]}